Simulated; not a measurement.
{"formula": "C30H22Fe2N4O4", "space_group": "P-1", "property": "orbital make-up of the electronic states", "method": {"name": "r²SCAN+rVV10, with Löwdin's projections of the states", "program": "our DFT code", "known_error": "In our tests on 61 crystals, our DFT code and VASP agreed within 0.05 eV on a centre and 1 point on a share nine times in ten, but another choice of orbitals often changes a share by 10 to 60% of itself, and typically moves a centre by 0.1 eV, or by 0.3 for an early metal's d and 0.7 for a metal's p."}, "notes": ["Our DFT code projects the states on free atoms' orbitals, made orthogonal by Löwdin's method, and our own script averages over energy, so counts and shares are approximate.", "A shell's centre is the mean energy of the middle 80% of its filled states, over all its element's atoms, and its marks are the means around their 10% and 90% points. Its count includes its share of the bonds, so a formally empty shell has one too.", "Energies are from the valence-band top, and states are counted down to −12 eV. A shell may have gaps between its marks, so its centre is a mean and needn't be a level. Weight in a distant band can pull a mark far out, and the centre too.", "The shares of the highest filled and the lowest empty state are means over any states that are degenerate with them. Those within 0.3 eV can differ, since a flatter band nearby can outweigh that state.", "The rest of the states lies in shells that aren't named, such as most elements' outer s, or in no orbital, as between the atoms. Most metals' empty p shells aren't projected on, so their neighbours' counts and shares take in part of that weight.", "The remaining notes are on the crystal's structure and ground state.", "In a crystal of molecules, the gap in r²SCAN+rVV10 was typically 35 to 45% narrower than by G₀W₀ in our tests."], "caution": "Some of these results are doubtful; see the notes after them.", "values": {"filled_shells": {"N 2p": {"electrons_per_atom": 3.4, "centre_eV": -5.27, "lower_mark_eV": -10.8, "upper_mark_eV": -2.2}, "H 1s": {"electrons_per_atom": 0.7, "centre_eV": -7.02, "lower_mark_eV": -10.3, "upper_mark_eV": -4.4}, "Fe 3d": {"electrons_per_atom": 6.7, "centre_eV": -0.62, "lower_mark_eV": -3.9, "upper_mark_eV": 0.0}, "C 2p": {"electrons_per_atom": 2.7, "centre_eV": -5.6, "lower_mark_eV": -9.9, "upper_mark_eV": -1.8}, "O 2p": {"electrons_per_atom": 4.5, "centre_eV": -6.19, "lower_mark_eV": -8.4, "upper_mark_eV": -2.6}}, "shares_within_0.3_eV_of_the_valence_band_top_percent": {"Fe 3d": 79, "C 2p": 17, "O 2p": 1, "N 2p": 1, "the rest": 1}, "shares_within_0.3_eV_of_the_conduction_band_bottom_percent": {"C 2p": 47, "Fe 3d": 46, "O 2p": 2, "H 1s": 1, "the rest": 5}, "shares_of_the_highest_filled_state_percent": {"Fe 3d": 79, "C 2p": 17, "O 2p": 2, "N 2p": 1, "the rest": 1}, "shares_of_the_lowest_empty_state_percent": {"Fe 3d": 50, "C 2p": 41, "O 2p": 3, "H 1s": 1, "the rest": 4}}, "structure": {"cell": {"a": 7.731, "b": 9.117, "c": 10.146, "alpha": 112.35, "beta": 91.75, "gamma": 112.69}, "sites": [["N", "2i", 0.0163, 0.4637, 0.2244], ["N", "2i", 0.2104, 0.4905, 0.5205], ["H", "2i", 0.0473, 0.0834, 0.8411], ["H", "2i", 0.0642, 0.1251, 0.4397], ["H", "2i", 0.1681, 0.8288, 0.3039], ["H", "2i", 0.2256, 0.0761, 0.0399], ["H", "2i", 0.2921, 0.039, 0.5757], ["H", "2i", 0.3272, 0.6534, 0.9831], ["H", "2i", 0.3159, 0.005, 0.7991], ["H", "2i", 0.3558, 0.3812, 0.0169], ["H", "2i", 0.4092, 0.0717, 0.2411], ["H", "2i", 0.4059, 0.6624, 0.2452], ["H", "2i", 0.4441, 0.3902, 0.2712], ["Fe", "2i", 0.231, 0.337, 0.7367], ["C", "2i", 0.0313, 0.3314, 0.2024], ["C", "2i", 0.0374, 0.7407, 0.2225], ["C", "2i", 0.0539, 0.4457, 0.8261], ["C", "2i", 0.0773, 0.2145, 0.8538], ["C", "2i", 0.1987, 0.2136, 0.5167], ["C", "2i", 0.227, 0.5162, 0.9299], ["C", "2i", 0.2402, 0.3723, 0.9471], ["C", "2i", 0.2362, 0.6352, 0.537], ["C", "2i", 0.2867, 0.4002, 0.567], ["C", "2i", 0.3189, 0.1695, 0.589], ["C", "2i", 0.346, 0.0433, 0.0225], ["C", "2i", 0.3968, 0.003, 0.887], ["C", "2i", 0.4493, 0.0405, 0.1356], ["C", "2i", 0.4599, 0.4719, 0.6715], ["C", "2i", 0.4791, 0.328, 0.6841], ["O", "2i", 0.0607, 0.212, 0.1969], ["O", "2i", 0.2432, 0.7676, 0.5406]], "relaxed_in": "r²SCAN+rVV10", "starting_structure": "a measured one from the Crystallography Open Database"}, "ground_state": {"method": "r²SCAN+rVV10", "program": "our DFT code", "energy_above_hull_meV_per_atom": 278, "magnetic_order": "none"}, "notes_on_the_results": {"notes": ["What a shell has below the lowest energy that is counted, as in the 2s bands of N, O and F, is left out, so its count can be short. That limit may run through a band here, so the marks and centres of N 2p and H 1s may depend on it."]}, "run_times": {"this_property": ["Our DFT code, r²SCAN+rVV10 single point with density of states (62 atoms, 48 k-points, 384-point k-mesh for the density of states): 4.5 min on 16 vCPUs (Intel Xeon)."]}}